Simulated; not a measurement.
{"formula": "Ba2TiS4", "space_group": "P2_1/m", "property": "point defect", "of": {"defect": "Ba vacancy", "site": ["Ba", "2e", 0.2054, 0.25, 0.0388]}, "method": {"name": "r²SCAN+rVV10 supercell at one k-point, searched from several starting structures in PBEsol, corrected for its size, and set against HSE06's band edges", "program": "VASP 6.6.1, with our DFT code for the band edges and the permittivity, and pydefect 0.10.1 for the correction"}, "notes": ["Charges from +4 to −2 were calculated, in a supercell of 56 atoms whose images lie 11.5 Å apart. There, at one mean-value k-point, away from Γ, VASP relaxed 54 defect structures with PBEsol, and then, with r²SCAN+rVV10, the best at each charge that the defect held. A relaxation stops, often at its first step in the second functional, once it is predicted to gain under 4 meV more in the first or 8 meV in the second, and that gain is counted. One that runs out of steps may have up to 50 meV left. The size correction (after Kumagai and Oba) uses a static permittivity of 9.8 to 15.8 by axis. Of two sites it is on the one that is lowest at a charge of −2, by 0.20 eV in PBEsol. Its other charges were started only there, and on another site its levels may differ.", "Only the nearest neighbours are listed, so longer bonds may be left out.", "The remaining notes are on the crystal's structure and ground state.", "The gap in r²SCAN+rVV10 is typically 20 to 30% too narrow, by our tests."], "caution": "Some of these results are doubtful; see the notes after them.", "structure": {"cell": {"a": 6.809, "b": 6.763, "c": 8.972, "beta": 109.54}, "sites": [["Ba", "2e", 0.2054, 0.25, 0.0388], ["Ba", "2e", 0.299, 0.25, 0.5794], ["Ti", "2e", 0.791, 0.25, 0.2116], ["S", "2e", 0.5777, 0.25, 0.3582], ["S", "2e", 0.63, 0.25, 0.9462], ["S", "4f", -0.0097, 0.0059, 0.7241]], "relaxed_in": "r²SCAN+rVV10", "starting_structure": "a calculated one from the Alexandria database"}, "values": {"stable_charges": null, "transition_levels": null, "formation_energy_with_fermi_level_at_valence_band_top_eV": null, "formation_energy_with_fermi_level_in_mid_gap_eV": null}, "ground_state": {"method": "r²SCAN+rVV10", "program": "our DFT code", "energy_above_hull_meV_per_atom": 0, "magnetic_order": "none"}, "notes_on_the_results": {"notes": ["The band edges are HSE06's, by our DFT code, 3.3 eV apart. Aligned by the mean electrostatic potential, HSE06's valence-band top lies 0.35 eV below r²SCAN+rVV10's, and its conduction-band bottom 0.33 eV above r²SCAN+rVV10's, whose gap is 2.62 eV with the supercell's settings. Unless it is said below, a deep level stays put while those edges move, so its depth changes by that edge's shift.", "The defect's levels aren't settled, since at a charge of +4 the whole cell rearranged. Started from the same rearrangement, the perfect supercell gains nothing that matters in PBEsol, so the rearrangement is the defect's own, and reaches too far for this cell.", "The study goes on without counting those runs of the defect, so none of the numbers below is settled. As the Fermi level rises through the gap, the defect's charge goes from +2 to 0, then −2. (+2/0) lies 0.37 eV above the valence-band top and 2.93 eV below the conduction-band bottom. It takes more than one electron at once (negative U), and there the charge +1 lies 0.54 eV higher. (0/−2) lies 1.10 eV above the valence-band top and 2.20 eV below the conduction-band bottom. It takes more than one electron at once, but there the charge −1 lies 0.01 eV higher with its hole self-trapped (and its self-interaction taken out), so near that a negative U isn't shown.", "At a charge of −2, its 9 nearest S (at first 3.13 to 3.72 Å away) move by up to 0.2 Å outwards and 0.2 Å inwards, and its 2 nearest Ti (at first 3.65 to 3.76 Å away) move by up to 0.2 Å inwards. At a charge of 0, one S atom nearby moves 1.3 Å, and then has 1 S at 2.11 Å and 1 Ti at 2.41 Å, while one other S atom moves 0.8 Å towards the site. At a charge of +2, one S atom nearby moves 1.4 Å towards the site, and then has 1 S at 2.11 Å and 1 Ti at 2.46 Å, while one other S atom moves 0.7 Å towards the site, and 4 atoms have between them formed 2 S–S bonds of 2.10 Å.", "Formation energy, not settled: 1.23 eV with the Fermi level in mid-gap (1.59 eV at the valence-band top and −2.07 eV at the conduction-band bottom), under the conditions of growth that favour the defect most, with a chemical potential, counted from the element at 0 K, of −4.95 eV for Ba, in equilibrium with solid BaTiS₃ from Alexandria and solid BaS₃ from the Materials Project. Under the conditions that favour it least, it costs 1.34 eV more. Where the energy is below zero, the defect would form until it had moved the Fermi level.", "At a charge of −1 the defect can capture an electron from the conduction-band bottom, which frees 2.21 eV. Its luminescence isn't settled, since its levels aren't, so these numbers are only for information. The atoms then move, by 3.2 amu^½ Å in mass-weighted distance, and give 0.43 eV to phonons, so the emission peaks at 1.78 eV. Of that relaxation, 0.19 eV is the correction for the cell's size, mostly for the ions' polarisation beyond it. The motion and its forces are only those within the cell. By the forces that set off that motion, the phonons' mean energy is 37 meV, and so the Huang–Rhys factor is 12. That makes the band 0.30 eV wide at half its height in the cold, and 0.38 eV at 300 K. The two states' parabolas cross 1.8 eV up, which is the classical barrier to capture without light. Any error in HSE06's gap passes into these energies. This capture is at the level (−1/−2), 1.09 eV above the valence-band top and 2.21 eV below the conduction-band bottom. That isn't among the levels above, since the state at a charge of −1 misses being stable by 0.01 eV where it comes nearest. In that state the hole traps itself. It is shared by two S, which close from 3.35 to 3.14 Å and hold 26% of its orbital each.", "At a charge of +4, +2 and 0 at least one starting structure didn't settle, or rearranged the whole cell, and is left out. At a charge of 0 or above, the vacancy's holes can bond the anions around it in many ways. So further starting structures brought those anions together, or moved one towards the empty site. The most promising new structures, if any, were also relaxed in r²SCAN+rVV10, and count where it finds them clearly lower. A still lower one isn't ruled out.", "These further numbers aren't settled. Another state at a charge of +4 isn't counted, since the whole cell rearranged. If it is counted, then by r²SCAN+rVV10's own states, at +4, +3, +2, +1, 0, −1 and −2, without the trapped one, (+4/0) lies 0.55 eV above the valence-band top.", "Another form of this crystal is 3 meV per atom lower, so this one may be unstable to a distortion that this supercell can't hold."], "on_the_method": {"known_error": "This sort of defect wasn't checked systematically, but donors' levels deeper than 0.1 eV were 0.4 eV from measured ones on average, and anion vacancies' 0.6 eV; formation energies were 0.5 eV off for Schottky and Frenkel pairs, nearly all in halides, and a like calculation of neutral oxygen vacancies was 0.8 eV off."}}, "run_times": {"this_property": ["Our DFT code, r²SCAN single point, 2 runs (14 atoms): 12 s (24 k-points) and 25 s (96 k-points) on 4 vCPUs (AMD EPYC).", "Our DFT code, r²SCAN single point with band energies, 3 runs (14 atoms, 24 k-points): from 9 s (bands at 50 k-points) to 17 s (bands at 86 k-points) on 16 vCPUs (AMD EPYC), summing to 36 s.", "Our DFT code, r²SCAN single point with band energies (14 atoms, 24 k-points, bands at 10 k-points): 15 s on 4 vCPUs (AMD EPYC).", "Our DFT code, HSE06 single point with band energies (14 atoms, 24 k-points, bands at 3 k-points): 2.7 min on 16 vCPUs (AMD EPYC).", "Our DFT code, r²SCAN single point with band energies (14 atoms, 72 k-points, bands at 4 k-points): 21 s on 4 vCPUs (Intel Xeon).", "Our DFT code, r²SCAN DFPT Γ-point phonons, permittivity and Born charges with their ground state (14 atoms, 40 k-points, further k-points of its own for the field's response): 42 s on 16 vCPUs (AMD EPYC).", "pydefect, finite-size charge corrections, 51 runs: 2 to 6 s each on 4 vCPUs, summing to 2.2 min.", "Its runs, timed or not, include those on the perfect crystal, and any on an element, but not those behind its hull of competing phases."]}}